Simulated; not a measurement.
{"formula": "SnTe2", "space_group": "I-42d", "property": "refractive index and optical absorption", "method": {"name": "r²SCAN with spin–orbit coupling, by independent particles, with the shift that would give HSE06's gap without the coupling, and without excitons, local fields or phonons", "program": "dft", "known_error": "In our tests it missed 15 measured gaps of compounds of Tl, Pb or Bi by 0.4 eV on average, mostly too low, and eight refractive indices were 4% too high."}, "notes": ["Each transition is smeared by 0.1 eV, which limits how well an onset is placed.", "The remaining notes are on the crystal's structure and ground state.", "Without spin–orbit coupling, a narrow gap in r²SCAN+rVV10 of a compound of Sb, Te, Hg or Tl can be too wide as well as too narrow.", "With spin–orbit coupling a gap in r²SCAN+rVV10 is usually too narrow, so it needn't be nearer the real one than the gap without."], "values": {"refractive_index_at_long_wavelengths": 3.24, "electronic_permittivity": 10.5, "refractive_index_at_589_nm": 3.52, "refractive_index_at_589_nm_by_polarisation": {"across c": 3.73, "along c": 3.1}, "birefringence_at_long_wavelengths": 0.022, "birefringence_at_589_nm": 0.632, "abbe_number": null, "onset_of_direct_absorption_at_1_per_μm_eV": 1.35, "onset_above_band_gap_eV": 0.56, "onset_of_direct_absorption_at_10_per_μm_eV": 1.7, "direct_absorption_at_589_nm_per_μm": 31, "efficiency_of_an_ideal_solar_cell_0.5_μm_thick_by_direct_absorption_percent": 16.7}, "structure": {"cell": {"a": 6.184, "c": 11.783}, "sites": [["Sn", "4a", 0, 0, 0], ["Te", "8d", 0.2852, 0.25, 0.125]], "relaxed_in": "r²SCAN+rVV10", "starting_structure": "a calculated one from the Open Quantum Materials Database"}, "ground_state": {"method": "r²SCAN+rVV10", "program": "dft", "energy_above_hull_meV_per_atom": 64, "magnetic_order": "none"}, "notes_on_the_results": {"notes": ["Every transition is moved up by 0.39 eV, which without the coupling would make the least direct gap 1.42 eV, as in HSE06. The coupling narrows r²SCAN's least direct gap by 0.31 eV, to 0.73 eV, which the shift makes 1.12 eV. It narrows r²SCAN's band gap by 0.19 eV, and the same change turns the 0.97 eV in HSE06 into 0.78 eV.", "Some polarisation reaches 1 per μm at 1.28 eV, and at 1.36 eV all of them do, a spread of 0.08 eV. By axis, it is first reached at 1.36 eV across c and 1.28 eV along c.", "Up to 8 eV, the mean ε₂, smoothed by 0.1 eV, has peaks of 11 at 2.0 eV, 14 at 4.5 eV and 5.3 at 7.7 eV.", "Light of 589 nm lies above the direct gap, so the index there is the real part of a complex one, which we haven't tested and which can change fast with the wavelength. The mean index doesn't rise from 656 nm to 486, where it is 4.15 and 2.90, so it has no Abbe number.", "Sunlight (AM1.5G) offers 55.4 mA/cm² above the band gap of 0.78 eV, of which a film 500 nm thick on a mirror, with no reflection at its front, absorbs 36.8 by direct transitions. With only the radiative loss of a perfect absorber with that gap, a film's efficiency would be 16.7%. With so indirect a gap a real film also absorbs with a phonon's help, as silicon does, and could be far more efficient.", "Without the coupling, by the same functional and shift, absorption would reach 1 per μm at 1.60 eV, which is 0.63 eV above its band gap of 0.97 eV; the spread between polarisations would be 0.10 eV; at 589 nm the absorption would be 38 per μm and the index 3.84; a film's efficiency would be 16.2%.", "The onsets share the error of HSE06's gap. In our tests on 27 semiconductors to which it gave under 1 eV, HSE06 missed the measured gap by 0.2 eV on average.", "The remaining notes are on the crystal's structure and ground state.", "Another structure of this formula, one built by analogy with a form of SnS₂, in space group P6_3mc, lies 21 meV per atom below the crystal."]}, "run_times": {"this_property": ["r²SCAN single point, 2 runs (6 atoms): 6 s (75 k-points) and 18 s (200 k-points) on 4 vCPUs (Intel Xeon).", "r²SCAN single point with band energies, 3 runs (6 atoms, 5×5×5 k-mesh): from 11 s (bands at 16 k-points) to 26 s (bands at 70 k-points) on 4 vCPUs (Intel Xeon), summing to 49 s.", "HSE06 single point with band energies (6 atoms, 75 k-points, bands at 4 k-points): 23 s on 16 vCPUs (Intel Xeon).", "r²SCAN+SOC single point with band energies (6 atoms, 75 k-points, with a search for the band edges over many further k-points): 7 s on 16 vCPUs (AMD EPYC).", "r²SCAN+SOC single point with independent-particle optics (6 atoms, 5×5×5 k-mesh, 20×20×20 k-mesh for the optics, 170 bands): 5.7 min on 16 vCPUs (Intel Xeon).", "r²SCAN single point with independent-particle optics (6 atoms, 5×5×5 k-mesh, 20×20×20 k-mesh for the optics, 85 bands): 78 s on 16 vCPUs (Intel Xeon).", "r²SCAN single point with independent-particle optics (6 atoms, 147 k-points, 85 bands, k·p interpolation between the k-points): 62 s on 4 vCPUs (Intel Xeon).", "Together these used 2.2 vCPU-hours."]}}